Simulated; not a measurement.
{"formula": "LiThRhGe2", "space_group": "I-4m2", "property": "band gap", "method": {"name": "HSE06, without phonons or spin–orbit coupling", "program": "dft", "known_error": "In our tests HSE06 closed several narrow gaps, of up to 0.3 eV, and an optical one of 0.75 eV. A zero can also be false where the real crystal has a lower symmetry."}, "values": {"band_gap_eV": 0.0, "band_gap_with_spin_orbit_eV": null}, "structure": {"cell": {"a": 4.18, "c": 10.451}, "sites": [["Li", "2a", 0, 0, 0], ["Th", "2c", 0, 0.5, 0.25], ["Rh", "2b", 0, 0, 0.5], ["Ge", "4f", 0, 0.5, 0.6287]], "relaxed_in": "r²SCAN", "starting_structure": "a calculated one from the Alexandria database"}, "ground_state": {"method": "r²SCAN", "program": "dft", "energy_above_hull_meV_per_atom": 0, "band_gap_eV": 0.0, "band_gap_with_spin_orbit_eV": 0.0, "magnetic_order": "none"}, "notes_on_the_results": {"notes": ["HSE06 with spin–orbit coupling wasn't run, since so plain a metal would have no gap with it either."]}, "run_times": {"this_property": ["HSE06 single point with band energies (5 atoms, 243 k-points, bands at 8 k-points): 23 s on 16 vCPUs (Intel Xeon)."]}}